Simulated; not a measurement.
{"step": "Si–H + H′₂ → Si–H′ + HH′", "site": "a dangling bond on Si, backed by two Si and one O", "place": "0.7 Å into the Si₀.₇₅Ge₀.₂₅ from interface 2, strained Si₀.₇₅Ge₀.₂₅(001) under SiO₂", "stack": "SiO₂ on strained Si₀.₇₅Ge₀.₂₅(001)", "series": ["a molecule that takes the H off one passivated site (at H111, a dangling bond on Si, backed by two Si and one O) in a stack of SiO₂ on strained Si₀.₇₅Ge₀.₂₅(001), by the molecule", "the step X–H + H′₂ → X–H′ + HH′ (X is the site's own atom), at the dangling bonds in a stack of SiO₂ on strained Si₀.₇₅Ge₀.₂₅(001)", "X–H + H′₂ → X–H′ + HH′ (X is the site's own atom), at the dangling bond that H111 leaves in a stack of SiO₂ on Si(001) (model 3), and in stacks of the same bonding, by the channel's share of Ge"], "model": "The clean cell has 208 atoms and is 10.9 × 10.9 Å in the plane. It repeats 18 Å of Si₀.₇₅Ge₀.₂₅ and 12 Å of amorphous SiO₂, with no vacuum. In the plane the Si₀.₇₅Ge₀.₂₅ has r²SCAN's lattice constant of Si (a = 5.444 Å). The alloy is ordered, but its atoms that bond to the film's anions are all Si, and so are those that bear H. Its band edges are those of a 16-atom cell of another order, which in r²SCAN lay within 0.06 eV (about 10% of the gap) of the mean of six random 64-atom ones. The film is one small, fully bonded network of about 2.2 g/cm³, which stands in for the glass. The channel's atoms with one, two and three bonds to O number 2, 5 and 2 at interface 1, and 2, 5 and 0 at interface 2. The cell has the bonds of a model of SiO₂ on Si(001). That is one of 48 networks that were annealed by switching bonds under a model of springs, with six H atoms on chosen sorts of site. The learned potential PET-MAD relaxed the lowest, and r²SCAN chose among eight for a low energy, a clean gap, a small field in the channel and a usual density. The cell was aged until 47 anneals and pushes with PET-MAD proposed nothing that r²SCAN put 0.01 eV lower. r²SCAN then relaxed its atoms and its period. A real interface has many local structures, and this is only one. The disorder of so small a cell leaves a built-in field of about 0.5 V/nm in the film, in HSE06, which shifts its levels with depth. The alloy's order has two planes of pure Si and two of half Ge in turn, which a trend with depth will follow. The three planes beside interface 2 have no Ge.", "method": "Plane-wave PAW DFT in our DFT code, with waves that fade out about a cutoff of 510 eV and end at 561, the one k-point (¼, ¼, ¼) and 0.01 eV of Gaussian smearing. A model of springs sketched routes for this step, with its possible partners and the sides from which they meet. PET-MAD and another learned potential followed those, and proposed 2 routes. The meta-GGA r²SCAN took a single point at each one's top, and relaxed the ends of each, with all atoms free in a fixed lattice. It ran a climbing-image nudged elastic band of five inner images on 1 of them. The screened hybrid HSE06 then relaxed that route's ends and band again. The values in the double range-separated hybrid HISS are single points on HSE06's structures. The values in r²SCAN+rVV10 and the GGA RPBE are single points on r²SCAN's structures. The periodic images of each stage's fitted dipole are removed by this study's own model of layered dielectrics. Every functional's start, top and end were solved with a search for lower electronic states. This is one step at one site of one model, and another mechanism can be lower. The energies have no vibrations, tunnelling or temperature.", "known_errors": "Against 10 measured activation energies of H₂'s reaction with dangling bonds and of the H's loss, with zero-point terms, HSE06 was 0.35 eV off on average (16% of their size). That missed our marks, but beat predicting no change between like cases. The others' mean misses were: HISS 0.36 eV (17%), r²SCAN 0.39 eV (18%). At the Si and Ge of a channel, its barriers counted from H₂ in the gas were on average 0.33 eV too low (21%), and its energies to free an H atom 0.48 eV too high (18%). Some of the measured barriers count from H₂ dissolved in the oxide, which could move that first error by 0.1 eV (6%) either way. Those are all in Si, SiGe, SiC or SiO₂, and no other material's, passivant's or step's energy was checked. In 162 cases drawn at random, a wider search from another seed found a top over 0.1 eV lower in r²SCAN for 11, by up to 1.05 eV (65% of its barrier). In 124 cases, VASP's r²SCAN barrier on the same structures differed by 0.01 eV on average (0.9%).", "notes": ["In r²SCAN another route's end, with the products placed otherwise, lies 0.21 eV under this one's, so the barrier from there is that much higher."], "conventions": "The reaction energy is the end's less the start's. Each is this route's own local minimum, with the reactants or the products side by side, and their lowest form can lie well under it. Atoms keep their numbers in the clean stack, but for added ones and the site's own H, which follow those, and z runs across the layers. Each near atom is given in one periodic image, so a bond may cross the cell's edge. An IAO charge is an atom's charge in our DFT code's intrinsic atomic orbitals.", "bonds_in_HSE06": {"broken": ["Si1–H209", "H210–H211"], "formed": ["Si1–H210", "H209–H211"]}, "barrier_eV": {"HSE06": 1.45, "HISS": 1.66, "r²SCAN": 1.48, "r²SCAN+rVV10": 1.47, "RPBE": 1.34}, "reverse_barrier_eV": {"HSE06": 1.41, "HISS": 1.54, "r²SCAN": 1.34, "r²SCAN+rVV10": 1.33, "RPBE": 1.34}, "reaction_energy_eV": {"HSE06": 0.04, "HISS": 0.12, "r²SCAN": 0.14, "r²SCAN+rVV10": 0.14, "RPBE": 0.0}, "eV over the neutral passivated site alone and H₂ in the gas": {"start": {"HSE06": 0.79, "HISS": 0.73, "r²SCAN": 0.73, "r²SCAN+rVV10": 0.63, "RPBE": 1.11}, "top": {"HSE06": 2.24, "HISS": 2.39, "r²SCAN": 2.2, "r²SCAN+rVV10": 2.1, "RPBE": 2.44}, "end": {"HSE06": 0.83, "HISS": 0.85, "r²SCAN": 0.87, "r²SCAN+rVV10": 0.77, "RPBE": 1.11}}, "agreement_of_the_functionals": {"spread_of_the_barrier": "0.32 eV, or 22% of HSE06's barrier", "all_give_the_reaction_energy_one_sign": false}, "paths": {"HSE06": {"distance_along_it_angstrom": [0.0, 0.53, 1.62, 2.77, 3.8, 4.91, 5.76], "uncorrected_energy_eV": [0.0, 0.02, 0.19, 0.64, 1.45, 0.16, 0.04], "lengths_angstrom": {"Si1–H209": [1.46, 1.45, 1.46, 1.52, 1.74, 2.27, 2.29], "Si1–H210": [2.67, 2.65, 2.53, 2.23, 1.66, 1.48, 1.47], "H209–H211": [1.87, 1.86, 1.85, 1.7, 1.19, 0.76, 0.76], "H210–H211": [0.74, 0.74, 0.74, 0.75, 0.94, 1.78, 2.23]}}, "r²SCAN": {"distance_along_it_angstrom": [0.0, 0.92, 1.79, 2.79, 3.8, 4.83, 5.8], "uncorrected_energy_eV": [0.0, 0.06, 0.22, 0.63, 1.48, 0.31, 0.14], "lengths_angstrom": {"Si1–H209": [1.46, 1.45, 1.46, 1.51, 1.71, 2.19, 2.28], "Si1–H210": [2.7, 2.63, 2.52, 2.27, 1.67, 1.48, 1.47], "H209–H211": [1.88, 1.87, 1.86, 1.7, 1.16, 0.75, 0.76], "H210–H211": [0.74, 0.74, 0.74, 0.74, 0.95, 1.76, 2.25]}}}, "hydrogen's_vibrations_in_r²SCAN": {"moving_atoms_with_all_others_held": ["H209", "H210", "H211"], "harmonic_modes_per_cm": {"start": [273, 386, 569, 575, 653, 701, 867, 2363, 4459], "top": ["1066i", 448, 702, 808, 1046, 1180, 1467, 1867, 2149], "end": [406, 503, 538, 612, 655, 677, 889, 2288, 3977]}, "zero_point_energy_to_add_eV": {"barrier": {"H": -0.073, "D": -0.052}, "reverse_barrier": {"H": -0.054, "D": -0.039}, "reaction_energy": {"H": -0.019, "D": -0.013}}}, "rates": {"about": "Estimates as (kT/h) exp(−barrier/kT), with any zero-point term above, and with no entropy or tunnelling. They are for atoms that already lie as at that end, so the supply of a reactant isn't in them. A barrier under 0.15 eV has none, nor has a path with no top between its ends, or an end that is held or that lies over a dip. The isotope ratio is from the harmonic partition functions of the modes above. An error of 0.1 eV is a factor of 18 at 125 °C, and of 6 at 400 °C.", "forward at 125 °C": {"log10_per_second": {"HSE06": -4.5, "HISS": -7.2, "r²SCAN": -4.9, "r²SCAN+rVV10": -4.8, "RPBE": -3.1}, "spread_in_decades": 4.1, "rate_over_that_with_D_for_every_moving_H": 3.0}, "forward at 400 °C": {"log10_per_second": {"HSE06": 2.8, "HISS": 1.3, "r²SCAN": 2.6, "r²SCAN+rVV10": 2.7, "RPBE": 3.7}, "spread_in_decades": 2.4, "rate_over_that_with_D_for_every_moving_H": 2.4}, "reverse at 125 °C": {"log10_per_second": {"HSE06": -4.2, "HISS": -5.9, "r²SCAN": -3.4, "r²SCAN+rVV10": -3.2, "RPBE": -3.4}, "spread_in_decades": 2.7, "rate_over_that_with_D_for_every_moving_H": 2.4}, "reverse at 400 °C": {"log10_per_second": {"HSE06": 3.0, "HISS": 2.0, "r²SCAN": 3.5, "r²SCAN+rVV10": 3.6, "RPBE": 3.5}, "spread_in_decades": 1.6, "rate_over_that_with_D_for_every_moving_H": 2.1}}, "electrons_in_HSE06": {"gap of Si₀.₇₅Ge₀.₂₅, eV": 0.91, "start": {"iao_charges": {"H209": -0.11, "H210": 0.0, "H211": 0.01, "Si1": 0.68}}, "top": {"iao_charges": {"H209": -0.23, "H210": -0.05, "H211": 0.15, "Si1": 0.74}}, "end": {"iao_charges": {"H209": 0.02, "H210": -0.12, "H211": 0.01, "Si1": 0.68}}}, "ends_in_HSE06": {"start": [{"atom": "H209", "bonds_angstrom": {"Si1": 1.456}}, {"atom": "H210", "bonds_angstrom": {"H211": 0.738}}, {"atom": "H211", "bonds_angstrom": {"H210": 0.738}}, {"atom": "Si1", "bonds_angstrom": {"H209": 1.456, "O154": 1.638, "Si10": 2.323, "Si9": 2.34}, "bond_angles_degrees": [105.6, 105.7, 108.3, 110.1, 111.0, 115.6]}], "end": [{"atom": "H209", "bonds_angstrom": {"H211": 0.763}}, {"atom": "H210", "bonds_angstrom": {"Si1": 1.465}}, {"atom": "H211", "bonds_angstrom": {"H209": 0.763}}, {"atom": "Si1", "bonds_angstrom": {"H210": 1.465, "O154": 1.638, "Si9": 2.357, "Si10": 2.363}, "bond_angles_degrees": [104.5, 107.0, 107.4, 107.7, 114.5, 116.1]}]}, "near_atoms_in_HSE06_angstrom": {"start": {"H211": [-1.45, 0.04, -1.33], "H210": [-2.16, -0.14, -1.42], "H209": [0.02, -0.55, -0.33], "Si1": [-0.8, -1.41, 0.5], "O187": [1.76, 0.43, -0.7], "Si2": [2.3, 1.57, 0.36], "O154": [-1.67, -2.4, -0.48], "Si9": [-2.05, 0.02, 1.86], "Si133": [1.92, 0.1, -2.28], "O178": [0.47, -0.08, -2.95], "Si10": [0.69, -2.64, 1.8], "O156": [-2.76, 1.99, -0.57], "Si12": [0.69, 2.85, 1.57], "Si17": [-0.61, 1.48, 3.04], "O207": [-1.08, 2.03, -2.64], "Si142": [-0.66, 0.84, -3.65], "Si6": [-3.59, 1.25, 0.61], "Si139": [-2.11, 2.87, -1.73], "Si18": [2.08, -1.19, 3.06], "Si13": [3.54, 0.18, 1.78], "O202": [2.69, -1.29, -2.53], "Si129": [-2.54, -2.9, -1.74], "O189": [-3.27, -1.65, -2.49], "Si26": [0.75, 0.17, 4.44], "O162": [-1.91, -0.07, -4.11], "O184": [-4.67, 0.16, 0.0], "Si136": [-3.41, -0.53, -3.67], "Si19": [-0.67, -3.99, 3.14], "O165": [-4.18, 0.86, -3.29]}, "top, those over 0.1 Å from the start": {"H211": [0.0, 0.0, 0.0], "H210": [-0.59, -0.26, -0.69], "H209": [0.3, -0.06, 1.15], "Si1": [-0.82, -1.28, 0.6], "O154": [-1.54, -2.3, -0.48], "Si9": [-2.14, 0.05, 1.95], "O156": [-2.68, 1.71, -0.65], "Si139": [-2.1, 2.76, -1.71], "Si129": [-2.46, -2.82, -1.71], "O189": [-3.18, -1.55, -2.42]}, "end, those over 0.1 Å from the start": {"H211": [0.4, 0.39, 1.32], "H210": [-0.28, -0.51, -0.6], "H209": [0.89, -0.19, 1.34], "Si1": [-0.86, -1.37, 0.43], "O154": [-1.77, -2.45, -0.39], "O156": [-2.67, 1.71, -0.65], "Si139": [-2.08, 2.76, -1.72]}}, "run_times": ["r²SCAN relaxation in our DFT code (208 atoms): 37 s on 16 vCPUs (AMD EPYC).", "r²SCAN single point with a search for lower states in our DFT code, 4 runs (208 to 210 atoms): 85 to 376 s each on 16 vCPUs (AMD EPYC, Intel Xeon).", "sketches of the reaction's routes from a model of springs, 2 runs: 4 to 5 s each on 2 vCPUs (AMD EPYC).", "searches for saddles and their ends with a learned potential, and not DFT, 2 runs (210 atoms): 11 to 31 s each on one shared H100.", "r²SCAN single point in our DFT code, 4 runs (210 atoms): 30 to 59 s each on 16 vCPUs (AMD EPYC 9R45, Intel Xeon, Intel Xeon 6975P-C).", "r²SCAN relaxation of a reaction's end in our DFT code, 8 runs (210 atoms): 58 to 521 s each on 16 vCPUs (AMD EPYC, AMD EPYC 9755, Intel Xeon).", "search of the reaction's routes with the learned potential PET-MAD, 2 runs (210 atoms): 454 to 553 s each on 16 vCPUs (AMD EPYC).", "r²SCAN elastic band in our DFT code, 2 runs (210 atoms): 643 to 822 s each on 16 vCPUs (AMD EPYC, Intel Xeon).", "HSE06 relaxation in our DFT code (208 atoms): 221 s on 16 vCPUs (AMD EPYC).", "HSE06 single point with a search for lower states in our DFT code, 4 runs (208 to 210 atoms): 29 to 34 s each on one H100.", "HSE06 relaxation of a reaction's end in our DFT code, 2 runs (210 atoms): 451 to 500 s each on 16 vCPUs (AMD EPYC, AMD EPYC 9755).", "HSE06 elastic band in our DFT code (210 atoms): 88 s on one H100.", "HISS single point with a search for lower states in our DFT code, 3 runs (210 atoms): 45 s each on one H100.", "HISS single point with a search for lower states in our DFT code (208 atoms): 58 s on one H200.", "RPBE single point with a search for lower states in our DFT code, 4 runs (208 to 210 atoms): 51 to 139 s each on 16 vCPUs (AMD EPYC, Intel Xeon, Intel Xeon 6975P-C).", "r²SCAN+rVV10 single point with a search for lower states in our DFT code, 4 runs (208 to 210 atoms): 75 to 173 s each on 16 vCPUs (AMD EPYC, Intel Xeon, Intel Xeon 6975P-C).", "r²SCAN displacements of hydrogen in our DFT code, 3 runs (210 atoms): 344 to 530 s each on 16 vCPUs (AMD EPYC, Intel Xeon)."]}